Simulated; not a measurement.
{"formula": "HfTi2S6", "space_group": "P-31m", "property": "spin–orbit splittings at the band edges", "method": {"name": "r²SCAN with spin–orbit coupling", "program": "dft", "known_error": "In our tests on 11 semiconductors with no atom heavier than tellurium, r²SCAN's split-off energies were typically 5% under the measured ones (in Carrier and Wei, arXiv:cond-mat/0403409), while its gaps are usually too narrow, and its spin splittings have had only one test against measurement (Sakano et al., arXiv:1205.3005)."}, "notes": ["The bands, and so the gap, were made self-consistent with spin–orbit coupling, with no atom moved.", "The crystal has an inversion, which with time reversal keeps every level twofold, so no band's spins are split."], "caution": "The crystal's structure or ground state is in some doubt; see the notes after the results.", "values": {"r²SCAN_gap_without_the_coupling_eV": 0.53, "r²SCAN_gap_with_the_coupling_eV": 0.49, "valence_top_at": "Γ", "conduction_bottom_at": "L", "valence_spin_splitting_meV": 0, "valence_spin_splitting_coefficient_α_eV_Å": 0, "conduction_spin_splitting_meV": 0, "conduction_spin_splitting_coefficient_α_eV_Å": 0}, "structure": {"cell": {"a": 6.043, "c": 5.788}, "sites": [["Hf", "1a", 0, 0, 0], ["Ti", "2c", "1/3", "2/3", 0], ["S", "6k", 0.3446, 0, 0.2445]], "relaxed_in": "r²SCAN+rVV10", "starting_structure": "a calculated one from the Alexandria database"}, "ground_state": {"method": "r²SCAN+rVV10", "program": "dft", "energy_above_hull_meV_per_atom": 14, "magnetic_order": "none"}, "notes_on_the_results": {"notes": ["Without the coupling, neither edge is a threefold level that lies clear of the other bands, so no split-off energy is given.", "The remaining notes are on the crystal's structure and ground state.", "At its size, the gap in r²SCAN+rVV10 is typically 20 to 40% too narrow, by our tests, and can be under half the real one."]}, "run_times": {"this_property": ["r²SCAN single point, 2 runs (9 atoms): 8 s (4×4×4 k-mesh) and 12 s (252 k-points) on 4 vCPUs (AMD EPYC).", "r²SCAN single point with band energies, 3 runs (9 atoms, 150 k-points): from 11 s (bands at 21 k-points) to 20 s (bands at 108 k-points) on 4 vCPUs (AMD EPYC), summing to 44 s.", "r²SCAN+SOC single point with band energies (9 atoms, 96 k-points, with a search for the band edges over many further k-points): 11 s on 16 vCPUs (AMD EPYC).", "Together these used 7.2 vCPU-minutes."]}}